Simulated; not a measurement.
{"formula": "La4MgZn2Ga", "space_group": "R-3m", "property": "relaxed structure and formation energy", "method": {"name": "r²SCAN", "program": "dft", "known_error": "On alloys and other crystals with few anions or none in our tests, it missed measured formation enthalpies by 0.05 eV per atom and volumes by 1.5% on average. Its competing phases and elements may have used any of our builds. Put on one zero, their energies agreed within 0.13 meV per atom in nine of ten, but about one magnetic run in fifty ended in another state."}, "notes": ["The hull is built from a list of measured and predicted phases of these elements, in the same method. Most of those were relaxed by a learned potential and then loosely by DFT, which in a few left the potential's cell as it was.", "The states at the Fermi level are averaged over about 0.1 eV.", "A label such as La1 counts that element's sites, in the structure's order.", "Our list of phases has no other structure of this formula, so none was compared."], "values": {"formation_energy_eV_per_atom": -0.345, "energy_above_hull_meV_per_atom": 33, "cohesive_energy_eV_per_atom": 3.25, "band_gap_eV": 0.0, "states_at_fermi_level_per_eV_per_atom": 1.09, "unenhanced_sommerfeld_coefficient_mJ_per_K2_per_mol_of_atoms": 2.56, "density_g_per_cm3": 5.84, "volume_Å3_per_atom": 27.76, "magnetic_order": "none", "dimensions_of_bonding": 3, "is_polar": false, "nearest_neighbours_Å": {"La–Ga": 3.15, "La–Zn": 3.18, "La–Mg": 3.36}, "neighbours": {"La1": "3 Ga at 3.25 Å, 4 Zn (1 at 3.44 and 3 at 3.46 Å), 1 Mg at 3.47 Å and 6 La (3 at 3.65 and 3 at 3.80 Å)", "La2": "1 Ga at 3.15 Å, 4 Zn (3 at 3.18 and 1 at 3.21 Å), 3 Mg at 3.36 Å and 6 La (3 at 3.80 and 3 at 4.02 Å)", "Mg": "8 La (6 at 3.36 and 2 at 3.47 Å)", "Zn": "8 La at 3.18 to 3.46 Å", "Ga": "8 La (2 at 3.15 and 6 at 3.25 Å) [cube]"}, "shortest_distances_of_other_pairs_Å": {"Mg–Zn": 3.66, "Zn–Ga": 3.98}, "lowest_mixture_of_other_formulas": [{"formula": "La2Zn", "space_group": "I4/mmm", "share_of_atoms": 0.375, "formation_energy_eV_per_atom": -0.242, "structure_is_by_analogy": true}, {"formula": "LaMgGa", "space_group": "P-62m", "share_of_atoms": 0.375, "formation_energy_eV_per_atom": -0.548, "structure_is_from": "the Materials Project"}, {"formula": "LaZn", "space_group": "Pm-3m", "share_of_atoms": 0.25, "formation_energy_eV_per_atom": -0.329, "structure_is_from": "the Materials Project"}], "energy_above_that_mixture_meV_per_atom": 33}, "structure": {"cell": {"a": 5.384, "c": 26.538}, "sites": [["La", "6c", 0, 0, 0.1307], ["La", "6c", 0, 0, 0.3813], ["Mg", "3a", 0, 0, 0], ["Zn", "6c", 0, 0, 0.2602], ["Ga", "3b", 0, 0, 0.5]], "relaxed_in": "r²SCAN", "before_relaxation": {"source": "a calculated one from the Alexandria database", "space_group": "R-3m", "cell": {"a": 5.38, "c": 26.469}, "sites": [["La", "6c", 0, 0, 0.1297], ["La", "6c", 0, 0, 0.3802], ["Mg", "3a", 0, 0, 0], ["Zn", "6c", 0, 0, 0.2576], ["Ga", "3b", 0, 0, 0.5]]}}, "notes_on_the_results": {"notes": ["DFT reaches this structure both by itself and after a learned potential has taken the relaxation's first steps. No distortion of lower symmetry was looked for, except any that an order of spins or orbitals brings, so the crystal may be unstable against one.", "The formation energy is relative to double hcp La, hcp Mg, hcp Zn and α-Ga.", "No lower state came from starting with parallel or opposed spins."]}, "run_times": {"relaxation_and_ground_state": ["The learned potential PET-MAD, first guess at the structure, which DFT may not use (8 atoms): 15 s on 4 vCPUs (AMD EPYC).", "r²SCAN single point, 12 runs (8 atoms): from 9 s (196 k-points, light settings) to 37 s (196 k-points, spin-polarised, light settings) on 4 vCPUs (AMD EPYC), summing to 4.4 min.", "r²SCAN single point, 6 runs (16 atoms, spin-polarised, light settings): from 10 s (98 k-points) to 19 s (100 k-points) on 16 vCPUs (AMD EPYC), summing to 81 s.", "r²SCAN relaxation (8 atoms, 196 k-points, 6 steps): 14 s on 16 vCPUs (AMD EPYC).", "r²SCAN relaxation (8 atoms, 64 k-points, 4 steps): 14 s on 4 vCPUs (AMD EPYC).", "r²SCAN single point with band energies (8 atoms, 242 k-points, bands at 98 k-points): 10 s on 16 vCPUs (AMD EPYC).", "Together these used 47 vCPU-minutes."]}}